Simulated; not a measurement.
{"formula": "Ti3Au2Al3", "space_group": "Pmmm", "property": "a calculation that gave no result", "of": {"calculation": "magnetocrystalline anisotropy", "settings": {"functional": "r2SCAN", "self-consistent": false}}, "method": {"name": "magnetocrystalline anisotropy, for the crystal as relaxed in r²SCAN", "program": "dft"}, "notes": ["The remaining notes are on the crystal's structure and ground state.", "r²SCAN can give a metal moments that are too large, or that the real one lacks, and can choose the wrong order."], "structure": {"cell": {"a": 4.053, "b": 4.117, "c": 7.7}, "sites": [["Ti", "1a", 0, 0, 0], ["Ti", "2s", 0.5, 0, 0.2531], ["Au", "2r", 0, 0.5, 0.2522], ["Al", "1c", 0, 0, 0.5], ["Al", "1f", 0.5, 0.5, 0], ["Al", "1h", 0.5, 0.5, 0.5]], "relaxed_in": "r²SCAN", "starting_structure": "a calculated one from the Alexandria database"}, "ground_state": {"method": "r²SCAN", "program": "dft", "energy_above_hull_meV_per_atom": 12, "magnetic_order": "antiferromagnetic"}, "notes_on_the_results": {"notes": ["The anisotropy is not settled, since the spins' response to spin–orbit coupling could not be solved."]}, "run_times": {"this_calculation": ["r²SCAN single point with force-theorem magnetic anisotropy, stopped by an error (16 atoms, 150 k-points, spin-polarised): 57 s on 16 vCPUs (AMD EPYC)."]}}